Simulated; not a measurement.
{"formula": "La4Ga3", "space_group": "R-3", "property": "optical response and colour of a metal", "method": {"name": "r²SCAN", "program": "dft", "known_error": "In our tests on 21 metals, its reflectance near 633 nm missed the measured one by 4 percentage points in the median, but by 19 to 28 in copper, TiN and AuAl₂, and in an earlier test by 38 in VN."}, "notes": ["The spectrum is that of independent particles, without local fields or spin–orbit coupling. The free electrons' damping isn't calculated, but taken as 0.1 eV. The transitions between bands are smeared by 0.1 eV, and their lifetimes, which would smooth peaks and dips, are left out.", "A reflectance is a flat surface's at normal incidence, and the colour is that of its mirror reflection in daylight. They and ε are means over polarisations. The film is free-standing and has that mean ε, and the sunlight is AM1.5G. The sphere is far smaller than the wavelength, and a value for a range is a mean over photon energy.", "r²SCAN misplaces the f levels of La, so the transitions from or to them are unreliable.", "The lowest plasmon is taken as the first energy at which ε₁ rises through zero with an ε₂ under 2, or under 5 if that zero is sharp. The strongest peak of energy loss can lie far higher. Over 8 eV ε₁ often grazes zero, so the plasmon can be many eV wide, and another zero could have counted. Its energy hasn't been tested against measurement."], "structure": {"cell": {"a": 14.131, "c": 6.791}, "sites": [["La", "3a", 0, 0, 0], ["La", "3b", 0, 0, 0.5], ["La", "18f", 0.0635, 0.2688, 0.1791], ["Ga", "18f", 0.0514, 0.2184, 0.7184]], "relaxed_in": "r²SCAN", "starting_structure": "a guess, made by putting other elements into a known structure and scaling its cell"}, "values": {"unscreened_plasma_energy_of_free_electrons_eV": 1.98, "polarisation_of_plasmon_and_onset": "none, as they are those of the mean ε", "lowest_plasmon_eV": 12.22, "interband_onset_eV": null, "reflectance_percent": {"450 nm": 61, "550 nm": 63, "633 nm": 60, "650 nm": 60}, "permittivity_at_633_nm": {"ε1": -4.6, "ε2": 24}, "interband_ε2": {"0.5 eV": 94, "0.75 eV": 53, "1 eV": 35, "1.25 eV": 33, "1.5 eV": 32, "2 eV": 23, "3 eV": 10, "5 eV": 6.6}, "plasmonic_quality_−ε1/ε2_at_633_nm": 0.2, "colour_CIELAB": {"L*": 83, "a*": -2, "b*": 1, "C*": 2}, "sunlight_absorbed_by_an_opaque_piece_percent": 38, "daylight_through_a_10_nm_film_percent": 20, "width_of_hyperbolic_range_eV": 0.0, "absorption_of_a_small_sphere_in_water_um2_per_um3": {"400 to 700 nm": 16, "700 to 1350 nm": 4.5}, "mean_interband_ε2_from_800_to_2500_nm": 44}, "ground_state": {"method": "r²SCAN", "program": "dft", "energy_above_hull_meV_per_atom": 84, "magnetic_order": "none"}, "notes_on_the_results": {"notes": ["The free electrons' plasma energy is 1.98 eV (1.9 across c and 2.1 along c). The mean ε₁ first rises through zero at 1.13 eV, but with an ε₂ of 33 that is too damped to count as a plasmon. The lowest zero that is sharp, or has little loss, is the plasmon at 12.22 eV.", "The mean ε₂ of the transitions between bands is already over 1 at 0.3 eV, the lowest energy that is looked at, so no onset is given. A clear window, in which it stays under 1 just above the plasmon, is looked for only where the plasmon lies under 5 eV.", "The absorption of a small sphere of it in water has no strong, clear peak between 0.5 and 5 eV, but rises to 77 μm² per μm³ by 5 eV. The sphere's plasmon needs ε₁ near −3.5 and a small ε₂.", "From 1.09 eV to 1.41 eV, ε₁ is negative for one polarisation and positive for another. But to count as hyperbolic it has to be larger in size than ε₂ in both, and no such range is 0.05 eV wide. Within that stretch it comes nearest at 1.15 eV, where ε is 2.0 + 32i across c and −2.3 + 35i along c."]}, "run_times": {"this_property": ["r²SCAN single point with independent-particle optics (14 atoms, 175 k-points, 288 bands, k·p interpolation between the k-points): 76 s on 16 vCPUs (AMD EPYC)."]}}